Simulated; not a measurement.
{"formula": "Ag2Mg3Cl8", "space_group": "C2/m", "property": "refractive index and optical absorption", "method": {"name": "r²SCAN by independent particles, moved to HSE06's gap, without excitons, local fields, phonons or spin–orbit coupling", "program": "dft", "known_error": "In our tests on 54 crystals with direct gaps over 1.2 eV, it missed the refractive index measured below the gap by 3% on average, while Abbe numbers were about a quarter too high, and absorption near the edge was often only half the measured."}, "notes": ["The onsets rest on HSE06's gap, which is too narrow in such halides, and leave out excitons, which lower a real edge and so take back part of that error. In our tests on five, that gap lay from 1.5 eV under the measured edge of absorption to 0.3 above it.", "The remaining notes are on the crystal's structure and ground state.", "r²SCAN puts Cu's and Ag's filled d levels too high, so such a compound's gap is typically 1 to 2 eV too narrow, and can close."], "values": {"refractive_index_at_long_wavelengths": 1.75, "electronic_permittivity": 3.07, "refractive_index_at_589_nm": 1.78, "refractive_index_at_589_nm_by_polarisation": {"nearly perpendicular to the ab plane": 1.76, "along b": 1.78, "at 9° from a": 1.79}, "birefringence_at_long_wavelengths": 0.023, "birefringence_at_589_nm": 0.026, "abbe_number": 45, "onset_of_direct_absorption_at_1_per_μm_eV": 5.18, "onset_above_band_gap_eV": 0.57, "onset_of_direct_absorption_at_10_per_μm_eV": 6.28, "direct_absorption_at_589_nm_per_μm": 0, "efficiency_of_an_ideal_solar_cell_0.5_μm_thick_by_direct_absorption_percent": 0.0}, "structure": {"cell": {"a": 12.971, "b": 7.355, "c": 6.414, "beta": 101.02}, "sites": [["Ag", "4i", 0.2754, 0, 0.8837], ["Mg", "2a", 0, 0, 0], ["Mg", "4h", 0, 0.2539, 0.5], ["Cl", "4i", 0.1054, 0, 0.3704], ["Cl", "4i", 0.3881, 0, 0.5934], ["Cl", "8j", 0.112, 0.2351, 0.8688]], "relaxed_in": "r²SCAN", "starting_structure": "a calculated one from the Alexandria database"}, "ground_state": {"method": "r²SCAN", "program": "dft", "energy_above_hull_meV_per_atom": 15, "magnetic_order": "none"}, "notes_on_the_results": {"notes": ["Every transition is moved up by 0.93 eV, which makes the least direct gap 4.62 eV, as in HSE06. That is also its band gap, to within 0.02 eV.", "The transition across r²SCAN's least direct gap, at Γ, is forbidden or nearly so: its Kane energy 2|p|²/m is under 0.01 eV. The first transition at that point whose mean Kane energy is 1 eV or more lies 0.84 eV higher.", "Direct absorption that is under 1 per μm, but can still matter in a thick piece, begins at the least direct gap of 4.62 eV.", "Some polarisation reaches 1 per μm at 5.03 eV, and at 5.56 eV all of them do, a spread of 0.53 eV. The first polarisation lies at 21° from c and the last along b, 90° apart.", "Up to 12 eV, the mean ε₂, smoothed by 0.1 eV, has a peak of 4.8 at 10.2 eV."]}, "run_times": {"this_property": ["HSE06 single point with band energies (13 atoms, 24 k-points, bands at 4 k-points): 23 s on 16 vCPUs (Intel Xeon).", "r²SCAN single point with independent-particle optics (13 atoms, 72 k-points, 36-point k-mesh for the optics, 118 bands, k·p interpolation between the k-points): 84 s on 4 vCPUs (Intel Xeon).", "r²SCAN single point with independent-particle optics (13 atoms, 72 k-points, 1 k-point for the optics, 29 empty bands): 11 s on 4 vCPUs (AMD EPYC).", "Together these used 12 vCPU-minutes."]}}